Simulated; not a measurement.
{"formula": "Ag2PS3", "space_group": "P2_1/c", "property": "band gap", "method": {"name": "HSE06, without phonons or spin–orbit coupling, but for the values that name the coupling", "program": "dft", "known_error": "In our tests on 80 compounds of Cu or Ag, HSE06 missed the measured gap by 0.35 eV on average, and was usually too narrow."}, "notes": ["HSE06's band edges were sought on its k-mesh, at points where the ground state's bands lie at or near their edges, and where its own levels pointed to a narrower gap. So a place that symmetry doesn't fix is usually taken from those bands, and is only rough.", "Coordinates of k are in the reciprocal axes of the conventional cell."], "caution": "The crystal's structure or ground state is in some doubt; see the notes after the results.", "structure": {"cell": {"a": 6.678, "b": 11.585, "c": 20.026, "beta": 93.4}, "sites": [["Ag", "4e", -0.0142, 0.1512, 0.1299], ["Ag", "4e", 0.0379, 0.1231, 0.8852], ["Ag", "4e", 0.0131, 0.5923, 0.1564], ["Ag", "4e", 0.4258, 0.697, 0.4952], ["Ag", "4e", 0.4078, 0.5405, 0.9043], ["Ag", "4e", 0.4151, 0.7086, 0.1997], ["P", "4e", 0.0396, 0.0947, 0.5126], ["P", "4e", 0.3305, 0.5037, 0.7319], ["P", "4e", 0.442, 0.0101, 0.1269], ["S", "4e", 0.0375, 0.6191, 0.8915], ["S", "4e", 0.1573, 0.6467, 0.7322], ["S", "4e", 0.1354, 0.6916, 0.0537], ["S", "4e", 0.1792, 0.1472, 0.2463], ["S", "4e", 0.1979, 0.0226, 0.0609], ["S", "4e", 0.3347, 0.1129, 0.4986], ["S", "4e", 0.3936, 0.6574, 0.3725], ["S", "4e", 0.4108, 0.1428, 0.8881], ["S", "4e", 0.4208, 0.0136, 0.7037]], "relaxed_in": "r²SCAN", "starting_structure": "a measured one from the Crystallography Open Database"}, "values": {"band_gap_eV": 2.99, "gap_type": "indirect", "valence_top_at": "near k = (0.15, 0.3, −0.17)", "conduction_bottom_at": "Γ", "least_direct_gap_eV": 3.06, "least_direct_gap_at": "Γ", "band_gap_with_spin_orbit_eV": 2.98}, "ground_state": {"method": "r²SCAN", "program": "dft", "energy_above_hull_meV_per_atom": 0, "band_gap_eV": 2.29, "magnetic_order": "none"}, "notes_on_the_results": {"notes": ["At their nearest, the two edges' k-points lie 0.22 Å⁻¹ apart.", "The gap with spin–orbit coupling is HSE06's, less the 0.01 eV that the coupling takes from the gap in r²SCAN on this structure.", "The remaining notes are on the crystal's structure and ground state.", "The crystal's relaxation moved far from the starting structure."]}, "run_times": {"this_property": ["HSE06 single point with band energies (72 atoms, 4 k-points, bands at 3 k-points): 77 s on 32 vCPUs (AMD EPYC).", "r²SCAN+SOC single point with band energies (72 atoms, 6 k-points, with a search for the band edges over many further k-points): 2.6 min on 16 vCPUs (AMD EPYC).", "Together these used 83 vCPU-minutes.", "Of these, the runs added for a study of the band edges with spin–orbit coupling (methods run: r²SCAN+SOC) used 42 vCPU-minutes.", "A calculation may also rest on runs that weren't added for it."]}}